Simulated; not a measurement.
{"fragment": "AlI3", "formula": "AlI3", "covered_by": "Cu*, 32 in the cell, or 21.9 a nm²", "face": "θ-CuAl₂(001)", "about": "Part of a network of reactions for the thermal atomic layer deposition of CuAl2 on itself. The slab was cut from the crystal at rev-vdW-DF2's lattice (a = 6.044, c = 4.870 Å), and is 7.1 Å thick, with its lowest 55% of atoms held and Al outermost. In rev-vdW-DF2 it had the lowest surface energy of 29 endings of 9 low-index faces that aren't polar, each in its smallest cell, at chemical potentials midway between those of the film's equilibria with its two neighbouring solids. In rev-vdW-DF2's tests of this slab with Cl, CO and an adatom, a finer k-mesh than the energies' moved an energy of adsorption by up to 0.07 eV (5.8%), a wider cell (where the site was the same) by 0.02 eV (1.8%), and more held layers by 0.10 eV (8.0%), where the percentages are of those energies' mean size. The film is taken to be this form of the crystal, though it may grow in another, or be amorphous.", "method": "Plane-wave PAW DFT in our DFT code. rev-vdW-DF2 made the structures and vibrations, from starts that learned potentials proposed, and r²SCAN+rVV10, optB88-vdW and RPBE are single points on those structures. optB88-vdW is close kin to rev-vdW-DF2, so their agreement shows little. RPBE has no dispersion, so it binds large fragments too weakly, to the slab and to each other. A star marks what is adsorbed. Energies are electronic, with no zero-point energy unless they say so. PET-MAD ran with D3 dispersion. The slab is Al64Cu24, with its lowest 48 atoms held, in a cell of 1.46 nm² by 27.5 Å, with a dipole correction. Its k-mesh is 3×3 for structures and 3×3 for energies, which are extrapolated from a Gaussian smearing of 0.2 eV. Each energy had a search for lower electronic states. rev-vdW-DF2's also tested for a magnet, and the other methods have spin only where it found one. In a bond or a structure the slab's atoms are marked (s) and the layer's (l), and z is from the slab's highest atom under the layer alone. Atoms count as bonded within 1.22 times the sum of their covalent radii plus 0.1 Å, and hollows of different stacking aren't told apart. The layer serves as the surface. Its atoms stay near their places in the lowest arrangement found in which all touch the slab, and none of the slab's moves by over about 1.8 Å. Each energy is taken against that layer alone. Whatever the equation names is added to the whole layer. Whether such a layer would form, or last at a process's temperature, isn't tested here.", "the_layer_alone_in_rev-vdW-DF2": {"copies_by_their_bonds": {"Cu to 2 Al": 9, "Cu to 4 Al and 1 Cu": 8, "Cu to 1 Al": 6, "Cu to 3 Al": 5, "Cu to 7 Al and 1 Cu": 2, "Cu to 6 Al and 1 Cu": 1, "Cu to 6 Al and 2 Cu": 1}, "contacts_of_bonding_length_between_copies": {"Cu–Cu": 73}, "it_rebuilds_the_face": "It moves atoms of the slab by up to about 1.6 Å."}, "known_errors": ["Against 9 binding energies of H, O and small molecules on Ru, Rh and Ir, derived from measurements, the mean absolute error was 0.33 eV (29% of the mean size) in rev-vdW-DF2, 0.49 (43%) in r²SCAN+rVV10, 0.33 (29%) in optB88-vdW and 0.29 (25%) in RPBE. In rev-vdW-DF2, all of them were too strong. RPBE's error is mostly that of NH₃ and two alkanes, which it binds too weakly or not at all. In rev-vdW-DF2, 7 differences between them of over 0.2 eV (0.61 on average) were 25% off, and 100% had the right sign. So rev-vdW-DF2 missed our pass mark (0.2 eV and 25%, with differences under 50% off and 85% right in sign). Trends between faces are barely tested. No measured case had a halogen, a precursor or a large ligand, or was on Mo or a compound.", "In all 26 whole reactions that were checked against tabulated enthalpies (of metal halides, carbonyls and RuO₄), all four methods put the way from the gaseous precursor to the film too far uphill, by a mean 1.6 to 1.9 eV a molecule (47% to 57% of the mean size). Their spread doesn't show this error, and how it's shared among the steps is unknown.", "That check is of clean faces. Among spectators only two values were checked, water's binding among O on Ru and CO's barrier to burning among O on Rh (with 0.44 of a layer, against the measured 0.5), and the mean absolute error was 0.18 eV (20% of the mean size) in rev-vdW-DF2, 0.33 (37%) in r²SCAN+rVV10, 0.18 (21%) in optB88-vdW and 0.27 (30%) in RPBE. These are too few for a pass.", "A lower arrangement may exist. A fragment that is no step's reactant has seldom had such a start.", "Of 161 random states and tops on covered faces, a search twice as long from another seed found one lower by over 0.1 eV for 29 (18%), by 1.12 eV at most, and only a higher one for 25. It found one for 1 of the 2 that had none.", "In 14 random cases with no spin in the narrower cells, VASP's r²SCAN+rVV10 gave the saddles' heights over their two ends within 0.008 eV of this program's on average (1.0% of their mean size), and 0.04 eV at worst."], "search": "The learned potential PET-MAD relaxed 112 starts, and then 64 changes to the lowest. The starts brought the free molecule down onto the layer, and as that could bond its centre to the surface, 48 more were docked. Another learned potential relaxed the lowest again, with more starts. DFT relaxed 5 of the proposed structures.", "run_times": ["a search for a fragment's layers with the learned potential PET-MAD (123 atoms): 3,510 s on 16 vCPUs (AMD EPYC).", "anneals by molecular dynamics, and relaxations with a learned potential, and not DFT (120 atoms): 101 s on one shared H100.", "relaxations with a learned potential, and not DFT, 2 runs (120 to 124 atoms): 2 to 43 s each on one shared H100.", "rev-vdW-DF2 relaxation of a slab in our DFT code, 9 runs (120 to 124 atoms): 137 to 1,119 s each on 32 vCPUs (AMD EPYC, Intel Xeon).", "rev-vdW-DF2 single point on a slab in our DFT code, with a search for lower electronic states, 3 runs (120 atoms): 61 to 644 s each on 16 vCPUs (AMD EPYC, Intel Xeon).", "a search for a fragment's poses with the learned potential PET-MAD (124 atoms): 1,585 s on 16 vCPUs (AMD EPYC).", "r²SCAN+rVV10 single point on a slab in our DFT code, with a search for lower electronic states (120 atoms): 253 s on 16 vCPUs (AMD EPYC).", "optB88-vdW single point on a slab in our DFT code, with a search for lower electronic states (120 atoms): 73 s on 16 vCPUs (AMD EPYC).", "RPBE single point on a slab in our DFT code, with a search for lower electronic states (120 atoms): 171 s on 16 vCPUs (Intel Xeon)."]}